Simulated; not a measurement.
{"series": "Capture at the (0/-1) level of H_i in zinc-blende GaAs, alone and with a neighbouring defect", "what_changes": "the neighbour", "about": "These values are gathered from the members' own records, and the series may have further members that aren't given here. A pair of members is compared in the methods that have both. The methods disagree on it if two put it in opposite orders, each by more than any stated margin, and it's otherwise too close to tell if one is within that margin. Signs are counted likewise. A percentage is null where the mean size is within the margin. Agreement between methods doesn't show that they're right.", "quantities": [{"quantity": "the level above the valence band, in eV", "methods_and_checks": ["DFT, in supercells of 120 to 224 sites, with the screened hybrid HSE06, r²SCAN with 1/ε∞ of exact exchange (DD-r²SCAN), the middle-range hybrid HISS and plain r²SCAN. Each has its own band edges and its own curves, along the line between the two charges' minima. A small v is a vacancy. HSE06's levels passed their lab check, missing 55 measured ones, mostly in Si, Ge and GaN, by 0.13 eV on average (10% of the gap), while HISS's and r²SCAN's failed it. HSE06's differences within a host missed by 0.14 eV, nearly their own mean size, its only three in oxides were about 0.4 eV too shallow, and no gate oxide or silicon nitride was checked."], "members": [{"member": "v_As–H_i", "note": "-1 is never the stable charge. Its own record has further notes.", "HSE06": 1.2, "HISS": 1.43, "r²SCAN": 0.94}, {"member": "v_Ga–H_i", "note": "Its own record has further notes.", "DD-r²SCAN": 0.18, "HISS": 0.34}, {"member": "Cu_Ga–H_i", "DD-r²SCAN": 0.25}, {"member": "Ga_As–H_i", "HSE06": 0.46, "DD-r²SCAN": 0.46, "HISS": 0.58, "r²SCAN": 0.3}, {"member": "As_Ga–H_i", "note": "0 is never the stable charge.", "HSE06": 1.08, "DD-r²SCAN": 1.07, "HISS": 1.28, "r²SCAN": 0.85}]}, {"quantity": "the mean of the two charges' relaxation energies, in eV", "methods_and_checks": ["DFT, in supercells of 120 to 224 sites, with the screened hybrid HSE06, r²SCAN with 1/ε∞ of exact exchange (DD-r²SCAN), the middle-range hybrid HISS and plain r²SCAN. Each has its own band edges and its own curves, along the line between the two charges' minima. A small v is a vacancy. These missed their lab check: 20 in HSE06, mostly in GaN, were too large by 0.17 eV on average (53% of their mean), as an offset and not a factor, though changes within a host were good to 28%."], "members": [{"member": "v_As–H_i", "note": "-1 is never the stable charge. Its own record has further notes. HSE06's, DD-r²SCAN's, HISS's and r²SCAN's rest on an extended curve."}, {"member": "v_Ga–H_i", "note": "Its own record has further notes. HSE06's and DD-r²SCAN's rest on an extended curve."}, {"member": "Cu_Ga–H_i", "note": "HSE06's and HISS's rest on an extended curve."}, {"member": "Ga_As–H_i", "note": "r²SCAN's rests on an extended curve."}, {"member": "As_Ga–H_i", "note": "0 is never the stable charge."}]}, {"quantity": "the classical barrier to capturing an electron, in eV, where the level is in the gap and the curves give one under 2.5", "methods_and_checks": ["DFT, in supercells of 120 to 224 sites, with the screened hybrid HSE06, r²SCAN with 1/ε∞ of exact exchange (DD-r²SCAN), the middle-range hybrid HISS and plain r²SCAN. Each has its own band edges and its own curves, along the line between the two charges' minima. A small v is a vacancy. These missed their lab check: half of 16 in HSE06 were 0.12 to 2.3 eV where the measured activation energy is under 0.09, so a high one doesn't show that the real capture is slow."], "members": [{"member": "v_As–H_i", "note": "-1 is never the stable charge. Its own record has further notes.", "HSE06": 0.06, "HISS": 0.03}, {"member": "v_Ga–H_i", "note": "Its own record has further notes. HSE06's and DD-r²SCAN's rest on an extended curve."}, {"member": "Cu_Ga–H_i"}, {"member": "Ga_As–H_i"}, {"member": "As_Ga–H_i", "note": "0 is never the stable charge.", "HSE06": 0.06, "r²SCAN": 0.0}]}, {"quantity": "the classical barrier to capturing a hole, in eV, where the level is in the gap and the curves give one under 2.5", "methods_and_checks": ["DFT, in supercells of 120 to 224 sites, with the screened hybrid HSE06, r²SCAN with 1/ε∞ of exact exchange (DD-r²SCAN), the middle-range hybrid HISS and plain r²SCAN. Each has its own band edges and its own curves, along the line between the two charges' minima. A small v is a vacancy. These missed their lab check: half of 16 in HSE06 were 0.12 to 2.3 eV where the measured activation energy is under 0.09, so a high one doesn't show that the real capture is slow."], "members": [{"member": "v_As–H_i", "note": "-1 is never the stable charge. Its own record has further notes. HSE06's is not found, as the level stops moving. r²SCAN's rests on an extended curve."}, {"member": "v_Ga–H_i", "note": "Its own record has further notes. HSE06's, DD-r²SCAN's and HISS's rest on an extended curve.", "HSE06": 0.0, "DD-r²SCAN": 0.01, "HISS": 0.03}, {"member": "Cu_Ga–H_i", "note": "HSE06's, DD-r²SCAN's, HISS's and r²SCAN's rest on an extended curve.", "HISS": 0.04, "r²SCAN": 0.06}, {"member": "Ga_As–H_i", "note": "HSE06's, DD-r²SCAN's, HISS's and r²SCAN's rest on an extended curve."}, {"member": "As_Ga–H_i", "note": "0 is never the stable charge. HSE06's is over 2.5."}]}]}